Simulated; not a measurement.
{"formula": "C16H12CoN8", "space_group": "P-1", "property": "infrared spectrum", "method": {"name": "r²SCAN+rVV10, from the harmonic vibrations at Γ and the Born charges, with those charges from Berry phases, and with the electronic permittivity in HSE06", "program": "dft", "known_error": "In our tests of r²SCAN on 200 measured infrared and Raman lines of 41 crystals, half of the frequencies were within 1.6% and nine in ten within 7%, soft ones worst, but no intensity was compared with a measurement; none of those tests was on a magnet."}, "notes": ["In our tests HSE06's electronic permittivity was 5% below the measured one in MnO, and 7 to 25% below PBEsol+U's in four oxides.", "By symmetry, the optical modes are 54Ag, seen in Raman spectra alone; and 54Au, seen in infrared spectra alone.", "Only a few kinds of bond are examined in naming a mode's motion, so it may also stretch others.", "The lines are at their harmonic, transverse frequencies. Stability away from Γ wasn't calculated. Intensities are areas, averaged over directions and for a mole of the formula as it's written. A relative one has the largest as 100, and is null where symmetry forbids the line. Only the main shares of the kinetic energy are given.", "Harmonic stretches of bonds to H lie several per cent above the real ones.", "The remaining notes are on the crystal's structure and ground state.", "Without a U, the gap in r²SCAN+rVV10 of a compound with moments on an open d shell can be several times too narrow.", "r²SCAN+rVV10 can choose the wrong magnetic order, or give one to a crystal that really has none."], "structure": {"cell": {"a": 6.969, "b": 7.297, "c": 9.176, "alpha": 76.49, "beta": 69.9, "gamma": 62.5}, "sites": [["Co", "1a", 0, 0, 0], ["C", "2i", 0.0099, 0.4232, 0.4545], ["C", "2i", 0.0577, 0.1118, 0.2922], ["C", "2i", 0.1448, 0.7842, 0.6004], ["C", "2i", 0.1681, 0.6312, 0.522], ["C", "2i", 0.2083, 0.3231, 0.3407], ["C", "2i", 0.2321, 0.1719, 0.26], ["C", "2i", 0.283, 0.2707, 0.8738], ["C", "2i", 0.3217, 0.5516, 0.8991], ["N", "2i", 0.0846, 0.9493, 0.2175], ["N", "2i", 0.1943, 0.1622, 0.8906], ["N", "2i", 0.2647, 0.7139, 0.9392], ["N", "2i", 0.4034, 0.3731, 0.8464], ["H", "2i", 0.0115, 0.1257, 0.7137], ["H", "2i", 0.2477, 0.8416, 0.1907], ["H", "2i", 0.2832, 0.8279, 0.5751], ["H", "2i", 0.3277, 0.5581, 0.4378], ["H", "2i", 0.3508, 0.3603, 0.3137], ["H", "2i", 0.3901, 0.0972, 0.1747]], "relaxed_in": "r²SCAN+rVV10", "starting_structure": "a measured one from the Crystallography Open Database"}, "values": {"infrared_active_lines": 54, "strongest_line_cm-1": 2243, "its_intensity_km_per_mol": 5689, "total_intensity_km_per_mol": 12441, "highest_polar_longitudinal_frequency_cm-1": 3516, "lines": [{"frequency_cm-1": 59, "symmetry": "Ag", "relative_intensity": null, "raman_active": true, "kinetic_energy": "N 46%, C 46%"}, {"frequency_cm-1": 65, "symmetry": "Au", "relative_intensity": 0, "raman_active": false, "kinetic_energy": "C 73%, H 17%"}, {"frequency_cm-1": 70, "symmetry": "Ag", "relative_intensity": null, "raman_active": true, "kinetic_energy": "N 53%, C 42%"}, {"frequency_cm-1": 85, "symmetry": "Au", "relative_intensity": 0, "raman_active": false, "kinetic_energy": "C 49%, N 29%, Co 18%"}, {"frequency_cm-1": 100, "symmetry": "Au", "relative_intensity": 0, "raman_active": false, "kinetic_energy": "C 57%, Co 21%, N 17%"}, {"frequency_cm-1": 103, "symmetry": "Ag", "relative_intensity": null, "raman_active": true, "kinetic_energy": "C 48%, N 45%"}, {"frequency_cm-1": 112, "symmetry": "Au", "relative_intensity": 0, "raman_active": false, "kinetic_energy": "N 48%, C 44%"}, {"frequency_cm-1": 113, "symmetry": "Ag", "relative_intensity": null, "raman_active": true, "kinetic_energy": "N 48%, C 47%"}, {"frequency_cm-1": 140, "symmetry": "Au", "relative_intensity": 0, "raman_active": false, "kinetic_energy": "C 45%, N 34%, Co 17%"}, {"frequency_cm-1": 145, "symmetry": "Ag", "relative_intensity": null, "raman_active": true, "kinetic_energy": "N 61%, C 36%"}, {"frequency_cm-1": 152, "symmetry": "Ag", "relative_intensity": null, "raman_active": true, "kinetic_energy": "N 69%, C 28%"}, {"frequency_cm-1": 156, "symmetry": "Au", "relative_intensity": 0, "raman_active": false, "kinetic_energy": "N 64%, C 23%"}, {"frequency_cm-1": 164, "symmetry": "Ag", "relative_intensity": null, "raman_active": true, "kinetic_energy": "C 68%, N 24%"}, {"frequency_cm-1": 176, "symmetry": "Au", "relative_intensity": 0, "raman_active": false, "kinetic_energy": "N 41%, C 41%, H 16%"}, {"frequency_cm-1": 189, "symmetry": "Ag", "relative_intensity": null, "raman_active": true, "kinetic_energy": "N 62%, C 37%"}, {"frequency_cm-1": 199, "symmetry": "Ag", "relative_intensity": null, "raman_active": true, "kinetic_energy": "N 67%, C 31%"}, {"frequency_cm-1": 203, "symmetry": "Au", "relative_intensity": 2, "raman_active": false, "kinetic_energy": "N 68%, Co 24%"}, {"frequency_cm-1": 214, "symmetry": "Au", "relative_intensity": 0, "raman_active": false, "kinetic_energy": "N 44%, C 31%, Co 23%"}, {"frequency_cm-1": 223, "symmetry": "Au", "relative_intensity": 0, "raman_active": false, "kinetic_energy": "N 50%, Co 30%, C 18%"}, {"frequency_cm-1": 240, "symmetry": "Au", "relative_intensity": 0, "raman_active": false, "kinetic_energy": "N 58%, C 27%"}, {"frequency_cm-1": 244, "symmetry": "Au", "relative_intensity": 3, "raman_active": false, "kinetic_energy": "C 42%, Co 35%, N 19%"}, {"frequency_cm-1": 260, "symmetry": "Ag", "relative_intensity": null, "raman_active": true, "kinetic_energy": "N 90%"}, {"frequency_cm-1": 281, "symmetry": "Ag", "relative_intensity": null, "raman_active": true, "kinetic_energy": "N 51%, C 41%"}, {"frequency_cm-1": 297, "symmetry": "Au", "relative_intensity": 2, "raman_active": false, "kinetic_energy": "N 47%, Co 38%"}, {"frequency_cm-1": 318, "symmetry": "Ag", "relative_intensity": null, "raman_active": true, "kinetic_energy": "C 63%, N 28%"}, {"frequency_cm-1": 336, "symmetry": "Ag", "relative_intensity": null, "raman_active": true, "kinetic_energy": "C 45%, H 28%, N 27%"}, {"frequency_cm-1": 380, "symmetry": "Au", "relative_intensity": 1, "raman_active": false, "kinetic_energy": "N 46%, C 32%"}, {"frequency_cm-1": 396, "symmetry": "Au", "relative_intensity": 0, "raman_active": false, "kinetic_energy": "C 46%, H 36%, N 18%"}, {"frequency_cm-1": 411, "symmetry": "Au", "relative_intensity": 0, "raman_active": false, "kinetic_energy": "C 65%, H 31%"}, {"frequency_cm-1": 421, "symmetry": "Ag", "relative_intensity": null, "raman_active": true, "kinetic_energy": "C 71%, H 26%"}, {"frequency_cm-1": 446, "symmetry": "Ag", "relative_intensity": null, "raman_active": true, "kinetic_energy": "C 56%, N 29%, H 15%"}, {"frequency_cm-1": 457, "symmetry": "Ag", "relative_intensity": null, "raman_active": true, "kinetic_energy": "C 68%, H 30%"}, {"frequency_cm-1": 504, "symmetry": "Ag", "relative_intensity": null, "raman_active": true, "kinetic_energy": "C 78%, N 21%"}, {"frequency_cm-1": 509, "symmetry": "Au", "relative_intensity": 1, "raman_active": false, "kinetic_energy": "C 73%, N 24%"}, {"frequency_cm-1": 515, "symmetry": "Ag", "relative_intensity": null, "raman_active": true, "kinetic_energy": "C 64%, N 35%"}, {"frequency_cm-1": 518, "symmetry": "Au", "relative_intensity": 2, "raman_active": false, "kinetic_energy": "C 63%, N 35%"}, {"frequency_cm-1": 523, "symmetry": "Au", "relative_intensity": 0, "raman_active": false, "kinetic_energy": "C 75%, N 21%"}, {"frequency_cm-1": 531, "symmetry": "Ag", "relative_intensity": null, "raman_active": true, "kinetic_energy": "C 79%, N 21%"}, {"frequency_cm-1": 531, "symmetry": "Au", "relative_intensity": 0, "raman_active": false, "kinetic_energy": "C 61%, H 22%, N 17%"}, {"frequency_cm-1": 554, "symmetry": "Au", "relative_intensity": 1, "raman_active": false, "kinetic_energy": "C 62%, N 28%"}, {"frequency_cm-1": 560, "symmetry": "Ag", "relative_intensity": null, "raman_active": true, "kinetic_energy": "C 54%, H 43%"}, {"frequency_cm-1": 593, "symmetry": "Ag", "relative_intensity": null, "raman_active": true, "kinetic_energy": "H 69%, N 21%"}, {"frequency_cm-1": 598, "symmetry": "Au", "relative_intensity": 2, "raman_active": false, "kinetic_energy": "H 71%, N 20%"}, {"frequency_cm-1": 649, "symmetry": "Ag", "relative_intensity": null, "raman_active": true, "kinetic_energy": "C 87%"}, {"frequency_cm-1": 666, "symmetry": "Au", "relative_intensity": 0, "raman_active": false, "kinetic_energy": "C 88%"}, {"frequency_cm-1": 672, "symmetry": "Au", "relative_intensity": 1, "raman_active": false, "kinetic_energy": "C 70%, N 30%"}, {"frequency_cm-1": 678, "symmetry": "Ag", "relative_intensity": null, "raman_active": true, "kinetic_energy": "C 68%, N 31%"}, {"frequency_cm-1": 690, "symmetry": "Ag", "relative_intensity": null, "raman_active": true, "kinetic_energy": "C 62%, N 27%"}, {"frequency_cm-1": 735, "symmetry": "Au", "relative_intensity": 0, "raman_active": false, "kinetic_energy": "C 82%, H 18%"}, {"frequency_cm-1": 748, "symmetry": "Ag", "relative_intensity": null, "raman_active": true, "kinetic_energy": "C 77%, H 22%"}, {"frequency_cm-1": 825, "symmetry": "Au", "relative_intensity": 2, "raman_active": false, "kinetic_energy": "C 57%, N 25%, H 17%"}, {"frequency_cm-1": 828, "symmetry": "Au", "relative_intensity": 0, "raman_active": false, "kinetic_energy": "H 70%, C 27%"}, {"frequency_cm-1": 834, "symmetry": "Au", "relative_intensity": 4, "raman_active": false, "kinetic_energy": "H 63%, C 36%"}, {"frequency_cm-1": 845, "symmetry": "Ag", "relative_intensity": null, "raman_active": true, "kinetic_energy": "H 72%, C 26%"}, {"frequency_cm-1": 854, "symmetry": "Ag", "relative_intensity": null, "raman_active": true, "kinetic_energy": "C 59%, H 30%"}, {"frequency_cm-1": 858, "symmetry": "Ag", "relative_intensity": null, "raman_active": true, "kinetic_energy": "C 57%, H 36%"}, {"frequency_cm-1": 960, "symmetry": "Ag", "relative_intensity": null, "raman_active": true, "kinetic_energy": "H 70%, C 27%"}, {"frequency_cm-1": 963, "symmetry": "Au", "relative_intensity": 3, "raman_active": false, "kinetic_energy": "H 69%, C 22%"}, {"frequency_cm-1": 970, "symmetry": "Ag", "relative_intensity": null, "raman_active": true, "kinetic_energy": "N 79%, C 18%"}, {"frequency_cm-1": 971, "symmetry": "Au", "relative_intensity": 1, "raman_active": false, "kinetic_energy": "H 59%, C 23%, N 18%"}, {"frequency_cm-1": 971, "symmetry": "Au", "relative_intensity": 1, "raman_active": false, "kinetic_energy": "N 57%, H 23%, C 20%"}, {"frequency_cm-1": 981, "symmetry": "Ag", "relative_intensity": null, "raman_active": true, "kinetic_energy": "H 74%, C 26%"}, {"frequency_cm-1": 997, "symmetry": "Au", "relative_intensity": 18, "raman_active": false, "kinetic_energy": "H 61%, C 27%"}, {"frequency_cm-1": 1012, "symmetry": "Ag", "relative_intensity": null, "raman_active": true, "kinetic_energy": "H 71%, C 16%"}, {"frequency_cm-1": 1022, "symmetry": "Au", "relative_intensity": 6, "raman_active": false, "kinetic_energy": "C 68%, H 29%"}, {"frequency_cm-1": 1031, "symmetry": "Ag", "relative_intensity": null, "raman_active": true, "kinetic_energy": "C 61%, H 35%"}, {"frequency_cm-1": 1037, "symmetry": "Au", "relative_intensity": 1, "raman_active": false, "kinetic_energy": "C 65%, H 35%"}, {"frequency_cm-1": 1121, "symmetry": "Ag", "relative_intensity": null, "raman_active": true, "kinetic_energy": "H 72%, C 27%"}, {"frequency_cm-1": 1136, "symmetry": "Au", "relative_intensity": 0, "raman_active": false, "kinetic_energy": "H 57%, C 41%"}, {"frequency_cm-1": 1170, "symmetry": "Ag", "relative_intensity": null, "raman_active": true, "kinetic_energy": "H 85%"}, {"frequency_cm-1": 1180, "symmetry": "Au", "relative_intensity": 0, "raman_active": false, "kinetic_energy": "H 86%"}, {"frequency_cm-1": 1191, "symmetry": "Au", "relative_intensity": 0, "raman_active": false, "kinetic_energy": "H 89%"}, {"frequency_cm-1": 1217, "symmetry": "Ag", "relative_intensity": null, "raman_active": true, "kinetic_energy": "H 83%"}, {"frequency_cm-1": 1275, "symmetry": "Au", "relative_intensity": 3, "raman_active": false, "kinetic_energy": "C 61%, H 27%"}, {"frequency_cm-1": 1288, "symmetry": "Ag", "relative_intensity": null, "raman_active": true, "kinetic_energy": "C 81%"}, {"frequency_cm-1": 1298, "symmetry": "Ag", "relative_intensity": null, "raman_active": true, "kinetic_energy": "C 61%, H 36%"}, {"frequency_cm-1": 1310, "symmetry": "Au", "relative_intensity": 0, "raman_active": false, "kinetic_energy": "C 53%, H 47%"}, {"frequency_cm-1": 1339, "symmetry": "Ag", "relative_intensity": null, "raman_active": true, "kinetic_energy": "H 66%, C 33%"}, {"frequency_cm-1": 1370, "symmetry": "Ag", "relative_intensity": null, "raman_active": true, "kinetic_energy": "C 85%"}, {"frequency_cm-1": 1393, "symmetry": "Au", "relative_intensity": 0, "raman_active": false, "kinetic_energy": "C 48%, H 46%"}, {"frequency_cm-1": 1397, "symmetry": "Ag", "relative_intensity": null, "raman_active": true, "kinetic_energy": "N 97%"}, {"frequency_cm-1": 1400, "symmetry": "Au", "relative_intensity": 9, "raman_active": false, "kinetic_energy": "N 94%"}, {"frequency_cm-1": 1443, "symmetry": "Au", "relative_intensity": 0, "raman_active": false, "kinetic_energy": "C 73%, H 26%"}, {"frequency_cm-1": 1476, "symmetry": "Ag", "relative_intensity": null, "raman_active": true, "kinetic_energy": "C 71%, H 27%"}, {"frequency_cm-1": 1522, "symmetry": "Au", "relative_intensity": 8, "raman_active": false, "kinetic_energy": "C 62%, H 37%"}, {"frequency_cm-1": 1558, "symmetry": "Ag", "relative_intensity": null, "raman_active": true, "kinetic_energy": "C 64%, H 35%"}, {"frequency_cm-1": 1606, "symmetry": "Au", "relative_intensity": 0, "raman_active": false, "kinetic_energy": "C 85%"}, {"frequency_cm-1": 1617, "symmetry": "Ag", "relative_intensity": null, "raman_active": true, "kinetic_energy": "C 91%"}, {"frequency_cm-1": 1630, "symmetry": "Ag", "relative_intensity": null, "raman_active": true, "kinetic_energy": "C 89%"}, {"frequency_cm-1": 1645, "symmetry": "Au", "relative_intensity": 2, "raman_active": false, "kinetic_energy": "C 83%, H 17%"}, {"frequency_cm-1": 1653, "symmetry": "Ag", "relative_intensity": null, "raman_active": true, "kinetic_energy": "H 90%"}, {"frequency_cm-1": 1653, "symmetry": "Au", "relative_intensity": 4, "raman_active": false, "kinetic_energy": "H 83%"}, {"frequency_cm-1": 2212, "symmetry": "Ag", "relative_intensity": null, "raman_active": true, "kinetic_energy": "C 65%, N 35%"}, {"frequency_cm-1": 2243, "symmetry": "Au", "relative_intensity": 100, "raman_active": false, "kinetic_energy": "C 65%, N 35%"}, {"frequency_cm-1": 2294, "symmetry": "Ag", "relative_intensity": null, "raman_active": true, "kinetic_energy": "C 66%, N 34%"}, {"frequency_cm-1": 2296, "symmetry": "Au", "relative_intensity": 8, "raman_active": false, "kinetic_energy": "C 66%, N 33%"}, {"frequency_cm-1": 3140, "symmetry": "Ag", "relative_intensity": null, "raman_active": true, "kinetic_energy": "H 92%", "motion": "stretches C–H"}, {"frequency_cm-1": 3140, "symmetry": "Au", "relative_intensity": 0, "raman_active": false, "kinetic_energy": "H 92%", "motion": "stretches C–H"}, {"frequency_cm-1": 3172, "symmetry": "Au", "relative_intensity": 0, "raman_active": false, "kinetic_energy": "H 92%", "motion": "stretches C–H"}, {"frequency_cm-1": 3173, "symmetry": "Ag", "relative_intensity": null, "raman_active": true, "kinetic_energy": "H 92%", "motion": "stretches C–H"}, {"frequency_cm-1": 3177, "symmetry": "Ag", "relative_intensity": null, "raman_active": true, "kinetic_energy": "H 92%", "motion": "stretches C–H"}, {"frequency_cm-1": 3178, "symmetry": "Au", "relative_intensity": 0, "raman_active": false, "kinetic_energy": "H 92%", "motion": "stretches C–H"}, {"frequency_cm-1": 3198, "symmetry": "Au", "relative_intensity": 0, "raman_active": false, "kinetic_energy": "H 92%", "motion": "stretches C–H"}, {"frequency_cm-1": 3199, "symmetry": "Ag", "relative_intensity": null, "raman_active": true, "kinetic_energy": "H 92%", "motion": "stretches C–H"}, {"frequency_cm-1": 3386, "symmetry": "Ag", "relative_intensity": null, "raman_active": true, "kinetic_energy": "H 95%", "motion": "stretches N–H"}, {"frequency_cm-1": 3386, "symmetry": "Au", "relative_intensity": 18, "raman_active": false, "kinetic_energy": "H 95%", "motion": "stretches N–H"}, {"frequency_cm-1": 3515, "symmetry": "Au", "relative_intensity": 4, "raman_active": false, "kinetic_energy": "H 92%", "motion": "stretches N–H"}, {"frequency_cm-1": 3515, "symmetry": "Ag", "relative_intensity": null, "raman_active": true, "kinetic_energy": "H 92%", "motion": "stretches N–H"}]}, "ground_state": {"method": "r²SCAN+rVV10", "program": "dft", "energy_above_hull_meV_per_atom": 222, "magnetic_order": "antiferromagnetic"}, "notes_on_the_results": {"notes": ["The Born charges, as means over directions and each element's atoms, are 2.25 for Co, 0.36 for C, −1.27 for N and 0.18 for H. A line's dipole needn't follow from the mean Born charges, since their principal values run from 1.64 to 3.17 for Co, from −0.63 to 3.39 for C, from −3.70 to −0.36 for N and from −0.13 to 0.78 for H.", "The remaining notes are on the crystal's structure and ground state.", "Its volume ends 6% smaller than in the measured structure from which it began. The calculation leaves out thermal and zero-point expansion."]}, "run_times": {"this_property": ["r²SCAN+rVV10 finite-difference Γ-point phonons with their ground state (74 atoms, 40 k-points, spin-polarised): 84 min on 16 vCPUs (AMD EPYC).", "r²SCAN+rVV10 single point with Berry-phase polarisation, 112 runs (74 atoms, 72 k-points, spin-polarised): 44 s to 5.5 min each on 16 vCPUs, summing to 4.3 h.", "HSE06 single point (74 atoms, 12 k-points, spin-polarised): 73 s on 16 vCPUs (AMD EPYC).", "HSE06 DFPT permittivity and Born charges with their ground state (74 atoms, 12 k-points, further k-points of its own for the field's response, spin-polarised): 18 min on 32 vCPUs (Intel Xeon).", "Together these used 101 vCPU-hours."]}}